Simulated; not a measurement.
{"material": "amorphous B₀.₆Sc₀.₄O₁.₅ on monolayer WSe₂", "family": "amorphous insulators on monolayer channels", "design": {"channel": "WSe2", "host": "B", "guest": "Sc", "share": 0.4, "nitrogen": 0}, "what": "one cell of amorphous B₀.₆Sc₀.₄O₁.₅", "formula": "Sc19B29O72", "method": "Quenched from the melt with the learned potential PET-MAD, which also gave the vibrations, and relaxed with its cell in r²SCAN (our DFT code). The gap with vibrations is from one snapshot, so its difference from the gap at rest is noisy. A gap is at Γ. It passes over one filled level for every 20 anions, and up to as many empty ones that are spread over fewer than ten atoms. The optical permittivity is from r²SCAN in VASP.", "check_against_measurements": {"summary": "This method failed its check, against 20 barriers for holes by photoemission on MoS₂ and WS₂ of one or more layers. A change of insulator was 1.31 eV off (root mean square), where 0.5 was allowed and predicting no change gives 1.28. The values were 1.0 eV off, and the worst, one each of TiO₂ and ZnO, 2.5 eV. Three changes of channel on silica were 0.95 eV off, against 0.57. Six conduction edges by internal photoemission were from 0.4 eV too low to 1.4 eV too high. These figures are from before hydrogen was tethered to the anions in the melt. The channel's gap, which the barrier for electrons subtracts, is unchecked, as are the density, the permittivity and the bonds.", "properties": {}}, "caveats": ["By our own rule, a cell is partly crystallised if its cations' strongest Bragg peak is over half a perfect crystal's. Glassy ones have 0.15 to 0.4 of it, and some lie between.", "The hybrid's gaps of these glasses can miss those of real films by about 2 eV either way. Silica's is 9.9 eV against a measured 8.9 (Afanas'ev and Stesmans, 2000)."], "quench_ps": 14.1, "partly_crystallised": false, "density_g_cm3": 2.284, "optical_permittivity_zz": 2.662, "gap_ev": {"r2scan": 4.874, "hse06": 6.228, "dielectric_dependent_pbe0": 8.232, "dielectric_dependent_pbe0_with_vibrations": 7.964}, "cations": {"B": {"anions_around": 3.0, "median_bond_angstrom": 1.368}, "Sc": {"anions_around": 5.737, "median_bond_angstrom": 2.114}}, "largest_force_left_ev_angstrom": 0.034, "structure_from_learned_potential": {"lattice_angstrom": [[11.917, 0.0, 0.0], [0.0, 11.917, 0.0], [0.0, 0.0, 11.917]], "sites_fractional": [["O", 0.5658, 0.5523, 0.7813], ["O", 0.5809, 0.0528, 0.1965], ["O", 0.6993, 0.8652, 0.3484], ["O", 0.0366, 0.2898, 0.5589], ["O", 0.0751, 0.2964, 0.7566], ["B", 0.2947, 0.5958, 0.5705], ["B", 0.5397, 0.2285, 0.4292], ["O", 0.9966, 0.5175, 0.1495], ["O", 0.2081, 0.574, 0.2388], ["Sc", 0.0813, 0.6736, 0.6827], ["O", 0.0276, 0.128, 0.8402], ["O", 0.7203, 0.6551, 0.6947], ["B", 0.5569, 0.849, 0.696], ["O", 0.2763, 0.9128, 0.0194], ["B", 0.3773, 0.894, 0.7804], ["O", 0.1106, 0.7304, 0.1075], ["B", 0.0006, 0.3115, 0.6628], ["O", 0.7655, 0.1702, 0.8661], ["O", 0.2316, 0.6966, 0.5637], ["B", 0.0955, 0.1802, 0.7648], ["B", 0.8117, 0.3835, 0.0479], ["Sc", 0.1101, 0.1454, 0.5276], ["B", 0.6145, 0.6465, 0.7376], ["B", 0.5124, 0.4993, 0.1569], ["B", 0.0431, 0.0702, 0.3271], ["O", 0.4739, 0.9215, 0.7235], ["O", 0.5849, 0.4625, 0.236], ["O", 0.3145, 0.3562, 0.3229], ["B", 0.7728, 0.1427, 0.9748], ["O", 0.6601, 0.3966, 0.6914], ["Sc", 0.6271, 0.8212, 0.0317], ["O", 0.154, 0.1164, 0.6901], ["O", 0.798, 0.4288, 0.4771], ["Sc", 0.2743, 0.6569, 0.1122], ["O", 0.804, 0.15, 0.5517], ["B", 0.187, 0.6236, 0.8656], ["Sc", 0.9234, 0.1899, 0.1789], ["O", 0.5427, 0.736, 0.7386], ["O", 0.9896, 0.0315, 0.2326], ["O", 0.6165, 0.306, 0.4631], ["B", 0.6686, 0.8365, 0.2412], ["B", 0.615, 0.4396, 0.7822], ["Sc", 0.0551, 0.6422, 0.2411], ["Sc", 0.7539, 0.306, 0.5845], ["O", 0.3211, 0.9789, 0.8345], ["Sc", 0.0415, 0.7982, 0.9737], ["O", 0.3336, 0.7889, 0.7838], ["O", 0.8926, 0.3311, 0.6947], ["O", 0.7742, 0.1097, 0.2214], ["O", 0.6061, 0.3885, 0.8834], ["B", 0.8707, 0.0634, 0.5345], ["O", 0.0569, 0.5515, 0.5573], ["Sc", 0.4378, 0.8142, 0.311], ["B", 0.2196, 0.7285, 0.4478], ["Sc", 0.8386, 0.954, 0.2806], ["O", 0.5265, 0.749, 0.4519], ["O", 0.8619, 0.9843, 0.4483], ["O", 0.3867, 0.5819, 0.6285], ["O", 0.7239, 0.8838, 0.9074], ["O", 0.0961, 0.0091, 0.4083], ["B", 0.534, 0.0528, 0.3035], ["B", 0.3729, 0.8603, 0.0576], ["O", 0.4183, 0.5641, 0.1829], ["Sc", 0.6928, 0.7923, 0.5005], ["O", 0.6828, 0.1093, 0.0407], ["O", 0.7399, 0.8754, 0.1583], ["O", 0.1178, 0.7603, 0.412], ["O", 0.9327, 0.8091, 0.3068], ["O", 0.9248, 0.9059, 0.8671], ["O", 0.2136, 0.5839, 0.7614], ["Sc", 0.8858, 0.5601, 0.5139], ["O", 0.247, 0.5109, 0.4993], ["O", 0.3127, 0.712, 0.3821], ["O", 0.6441, 0.8734, 0.6312], ["B", 0.7852, 0.6694, 0.9483], ["B", 0.5558, 0.6389, 0.4467], ["O", 0.054, 0.3215, 0.1702], ["O", 0.6711, 0.6184, 0.4613], ["B", 0.8982, 0.7262, 0.3759], ["O", 0.0882, 0.4546, 0.3906], ["O", 0.8175, 0.6012, 0.8606], ["O", 0.9127, 0.6162, 0.3508], ["O", 0.0308, 0.1846, 0.3447], ["O", 0.8749, 0.3888, 0.9561], ["B", 0.6803, 0.094, 0.1543], ["B", 0.3299, 0.2738, 0.4045], ["O", 0.4925, 0.5478, 0.4207], ["Sc", 0.3413, 0.5294, 0.3327], ["B", 0.9779, 0.4091, 0.1549], ["B", 0.8312, 0.858, 0.9107], ["B", 0.1285, 0.5033, 0.4838], ["O", 0.4681, 0.8519, 0.999], ["O", 0.5733, 0.1352, 0.3743], ["O", 0.3543, 0.801, 0.1571], ["Sc", 0.9048, 0.2584, 0.8603], ["B", 0.8198, 0.6233, 0.7491], ["O", 0.2326, 0.2212, 0.4345], ["O", 0.6991, 0.3894, 0.0581], ["B", 0.6093, 0.4185, 0.9938], ["O", 0.8659, 0.7563, 0.9732], ["O", 0.6864, 0.667, 0.9983], ["O", 0.0842, 0.6773, 0.8679], ["O", 0.2702, 0.6201, 0.9445], ["O", 0.4583, 0.9743, 0.3315], ["B", 0.2463, 0.9364, 0.9108], ["Sc", 0.0334, 0.9735, 0.7547], ["O", 0.8785, 0.1618, 0.0245], ["O", 0.8663, 0.3637, 0.1532], ["O", 0.5749, 0.7816, 0.2103], ["Sc", 0.0072, 0.8804, 0.4886], ["O", 0.4283, 0.2469, 0.452], ["O", 0.9111, 0.617, 0.6837], ["Sc", 0.6449, 0.4562, 0.3886], ["Sc", 0.1389, 0.3195, 0.318], ["Sc", 0.3859, 0.6362, 0.7845], ["O", 0.0519, 0.8354, 0.647], ["O", 0.9696, 0.0399, 0.5975], ["O", 0.5199, 0.4701, 0.0438], ["O", 0.1373, 0.9149, 0.8842], ["O", 0.8672, 0.7492, 0.4873]]}, "structure_after_r2scan": {"lattice_angstrom": [[11.948, 0.031, -0.118], [0.031, 11.8, 0.03], [-0.118, 0.03, 11.961]], "sites_fractional": [["O", 0.5568, 0.5259, 0.7949], ["O", 0.5777, 0.0556, 0.1836], ["O", 0.693, 0.8762, 0.3421], ["O", 0.0151, 0.2972, 0.5599], ["O", 0.0614, 0.3084, 0.7559], ["B", 0.2978, 0.6024, 0.5708], ["B", 0.5315, 0.23, 0.4228], ["O", 0.9851, 0.529, 0.1425], ["O", 0.2014, 0.5712, 0.2392], ["Sc", 0.0844, 0.6781, 0.6814], ["O", 0.024, 0.1363, 0.8395], ["O", 0.7279, 0.6019, 0.7263], ["B", 0.5845, 0.8242, 0.7174], ["O", 0.2792, 0.8922, 0.9982], ["B", 0.4027, 0.8855, 0.7816], ["O", 0.1152, 0.7351, 0.1066], ["B", 0.9837, 0.3205, 0.6636], ["O", 0.769, 0.1662, 0.8598], ["O", 0.2352, 0.704, 0.561], ["B", 0.0874, 0.1916, 0.764], ["B", 0.7948, 0.3825, 0.0496], ["Sc", 0.0997, 0.1589, 0.5263], ["B", 0.6238, 0.6148, 0.7645], ["B", 0.5056, 0.4941, 0.1602], ["B", 0.0389, 0.078, 0.3261], ["O", 0.5064, 0.9049, 0.7375], ["O", 0.582, 0.4629, 0.239], ["O", 0.3157, 0.359, 0.3251], ["B", 0.7734, 0.1415, 0.9692], ["O", 0.6337, 0.3629, 0.7022], ["Sc", 0.636, 0.8132, 0.026], ["O", 0.1463, 0.1307, 0.6886], ["O", 0.7866, 0.4319, 0.4875], ["Sc", 0.2707, 0.6526, 0.1111], ["O", 0.7901, 0.1467, 0.5504], ["B", 0.1947, 0.6272, 0.8619], ["Sc", 0.9165, 0.1979, 0.1797], ["O", 0.5662, 0.7162, 0.7707], ["O", 0.984, 0.0364, 0.2332], ["O", 0.6048, 0.3095, 0.4619], ["B", 0.6647, 0.8399, 0.2367], ["B", 0.5936, 0.4071, 0.7935], ["Sc", 0.0508, 0.6492, 0.2365], ["Sc", 0.7383, 0.3021, 0.5893], ["O", 0.3432, 0.9745, 0.8256], ["Sc", 0.0624, 0.8141, 0.9691], ["O", 0.3518, 0.783, 0.779], ["O", 0.8767, 0.3391, 0.6972], ["O", 0.7699, 0.1121, 0.2152], ["O", 0.5799, 0.3558, 0.8943], ["B", 0.8627, 0.0643, 0.5322], ["O", 0.0601, 0.5555, 0.5564], ["Sc", 0.4371, 0.8181, 0.3038], ["B", 0.2198, 0.7352, 0.4454], ["Sc", 0.8353, 0.9553, 0.2768], ["O", 0.5271, 0.7616, 0.4489], ["O", 0.8558, 0.9832, 0.4471], ["O", 0.3911, 0.5874, 0.6283], ["O", 0.7365, 0.8844, 0.911], ["O", 0.0896, 0.0181, 0.4105], ["B", 0.5303, 0.0595, 0.2886], ["B", 0.3777, 0.8476, 0.0463], ["O", 0.413, 0.561, 0.185], ["Sc", 0.696, 0.8019, 0.4947], ["O", 0.6844, 0.1044, 0.0311], ["O", 0.7374, 0.8761, 0.1551], ["O", 0.1169, 0.7674, 0.4106], ["O", 0.9281, 0.8065, 0.3043], ["O", 0.9349, 0.9127, 0.87], ["O", 0.2177, 0.5835, 0.7591], ["Sc", 0.8859, 0.5583, 0.5181], ["O", 0.2495, 0.5164, 0.5003], ["O", 0.3099, 0.7181, 0.3778], ["O", 0.67, 0.8374, 0.6487], ["B", 0.8166, 0.6777, 0.9594], ["B", 0.5555, 0.65, 0.4479], ["O", 0.0456, 0.3321, 0.1633], ["O", 0.6702, 0.6282, 0.4653], ["B", 0.8983, 0.723, 0.376], ["O", 0.0911, 0.4508, 0.3952], ["O", 0.8652, 0.621, 0.8729], ["O", 0.9156, 0.612, 0.3543], ["O", 0.0288, 0.1948, 0.3382], ["O", 0.8498, 0.3956, 0.9548], ["B", 0.678, 0.0943, 0.1445], ["B", 0.3248, 0.2754, 0.408], ["O", 0.4917, 0.5587, 0.4205], ["Sc", 0.3388, 0.5342, 0.3349], ["B", 0.9679, 0.4192, 0.1492], ["B", 0.8451, 0.8653, 0.9199], ["B", 0.1313, 0.5052, 0.4853], ["O", 0.4745, 0.8403, 0.9932], ["O", 0.568, 0.1468, 0.3552], ["O", 0.3568, 0.7969, 0.1491], ["Sc", 0.8989, 0.2665, 0.8625], ["B", 0.8372, 0.6129, 0.7633], ["O", 0.2239, 0.2323, 0.4379], ["O", 0.6835, 0.3688, 0.0638], ["B", 0.5904, 0.3954, 0.0011], ["O", 0.8859, 0.7724, 0.9931], ["O", 0.714, 0.6642, 0.9975], ["O", 0.0977, 0.6909, 0.8633], ["O", 0.2763, 0.6179, 0.9433], ["O", 0.4552, 0.9808, 0.3178], ["B", 0.2597, 0.9338, 0.891], ["Sc", 0.0308, 0.9826, 0.7488], ["O", 0.8763, 0.1686, 0.0236], ["O", 0.8571, 0.3724, 0.1521], ["O", 0.5748, 0.7791, 0.2065], ["Sc", 0.0056, 0.8832, 0.4866], ["O", 0.4212, 0.236, 0.4522], ["O", 0.9162, 0.6167, 0.684], ["Sc", 0.6397, 0.4616, 0.393], ["Sc", 0.1414, 0.3278, 0.307], ["Sc", 0.393, 0.6262, 0.7876], ["O", 0.0503, 0.8407, 0.6437], ["O", 0.9635, 0.0476, 0.5943], ["O", 0.5074, 0.4578, 0.0489], ["O", 0.1498, 0.9284, 0.8614], ["O", 0.8677, 0.749, 0.4855]]}, "run_times": ["r²SCAN and HSE06 on the channel in our DFT code, 2 runs (3 to 12 atoms): 24 to 45 s each on 16 vCPUs (AMD EPYC, Intel Xeon).", "melt, quench and vibrations of the glass with PET-MAD, 6 runs (120 atoms): 2,357 to 3,299 s each on 4 vCPUs (AMD EPYC).", "r²SCAN relaxation of the glass in our DFT code, 6 runs (120 atoms): 150 to 556 s each on 16 vCPUs (AMD EPYC).", "levels of the glass in our DFT code, once with HSE06 and twice with dielectric-dependent PBE0, 6 runs (120 atoms): 279 to 596 s each on 16 vCPUs (AMD EPYC, Intel Xeon).", "melt and quench of the film with PET-MAD, 16 runs (157 atoms): 1,929 to 2,889 s each on 4 vCPUs (AMD EPYC).", "relaxation of the sheet on the film with PET-MAD and D3, 16 runs (193 atoms): 492 to 846 s each on 4 vCPUs (AMD EPYC).", "r²SCAN+rVV10 relaxation of the stack in our DFT code, 16 runs (193 atoms): 77 to 153 s each on 16 vCPUs (AMD EPYC, Intel Xeon)."]}